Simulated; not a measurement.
{"formula": "Sr4Cr3O9", "space_group": "P1", "property": "band gap", "method": {"name": "HSE06, without phonons or spin–orbit coupling", "program": "dft", "known_error": "In our tests on 44 magnetic insulators of 3d metals, HSE06 missed the measured gap, mostly an edge of absorption, by 0.7 eV on average, and was usually too wide."}, "notes": ["Whether the gap is direct is judged in the zone of the magnetic cell, which is twice as large as the crystal's primitive cell and folds its bands.", "The remaining notes are on the crystal's structure and ground state.", "r²SCAN+U can choose the wrong magnetic order, or give one to a crystal that really has none.", "With a U, an order of the d orbitals can distort a crystal far more than it really does."], "caution": "The crystal's structure or ground state is in some doubt; see the notes after the results.", "structure": {"cell": {"a": 7.762, "b": 9.66, "c": 9.662, "alpha": 60.03, "beta": 89.86, "gamma": 89.9}, "sites": [["Sr", "1a", 0, 0, 0], ["Sr", "1a", 0.0001, 0.2684, 0.3628], ["Sr", "1a", 0.2414, 0.9414, 0.3888], ["Sr", "1a", 0.2444, 0.3038, 0.6676], ["Sr", "1a", 0.2438, 0.6618, 0.0311], ["Sr", "1a", 0.4989, 0.3181, 0.3636], ["Sr", "1a", 0.4989, 0.9528, 0.0456], ["Sr", "1a", 0.5039, 0.6409, 0.6791], ["Sr", "1a", 0.7547, 0.3325, 0.6963], ["Sr", "1a", 0.7555, 0.608, 0.0587], ["Sr", "1a", 0.7572, 0.9673, 0.3374], ["Sr", "1a", 0.9982, 0.637, 0.7289], ["Cr", "1a", 0.1096, 0.9677, 0.6993], ["Cr", "1a", 0.2261, 0.3035, 0.0241], ["Cr", "1a", 0.3363, 0.6376, 0.3621], ["Cr", "1a", 0.4361, 0.9698, 0.6945], ["Cr", "1a", 0.5591, 0.3051, 0.0301], ["Cr", "1a", 0.6616, 0.6368, 0.3637], ["Cr", "1a", 0.7697, 0.9735, 0.6987], ["Cr", "1a", 0.8865, 0.2998, 0.0314], ["Cr", "1a", 0.999, 0.6307, 0.3642], ["O", "1a", 0.0466, 0.1383, 0.1825], ["O", "1a", 0.0519, 0.3114, 0.8694], ["O", "1a", 0.0569, 0.4458, 0.0431], ["O", "1a", 0.1651, 0.6321, 0.5154], ["O", "1a", 0.1695, 0.4865, 0.3555], ["O", "1a", 0.1696, 0.7917, 0.2146], ["O", "1a", 0.269, 0.1192, 0.5244], ["O", "1a", 0.2709, 0.797, 0.7182], ["O", "1a", 0.2721, 0.9921, 0.8471], ["O", "1a", 0.3849, 0.1383, 0.1479], ["O", "1a", 0.3882, 0.3571, 0.859], ["O", "1a", 0.3919, 0.4227, 0.0801], ["O", "1a", 0.4984, 0.4785, 0.5221], ["O", "1a", 0.4985, 0.797, 0.3615], ["O", "1a", 0.5004, 0.6379, 0.2032], ["O", "1a", 0.6053, 0.1377, 0.6532], ["O", "1a", 0.6046, 0.9295, 0.5705], ["O", "1a", 0.6084, 0.8436, 0.8598], ["O", "1a", 0.7238, 0.1527, 0.0066], ["O", "1a", 0.7258, 0.28, 0.2023], ["O", "1a", 0.7277, 0.4755, 0.8809], ["O", "1a", 0.827, 0.6445, 0.5125], ["O", "1a", 0.8293, 0.4787, 0.3714], ["O", "1a", 0.8317, 0.7835, 0.2106], ["O", "1a", 0.9404, 0.9554, 0.5541], ["O", "1a", 0.9436, 0.1294, 0.6867], ["O", "1a", 0.9485, 0.817, 0.8612]], "relaxed_in": "r²SCAN+U (U = 1 eV on Cr)", "starting_structure": "a calculated one from the Materials Project"}, "values": {"band_gap_eV": 2.37, "gap_type": "direct", "least_direct_gap_eV": 2.37, "sizes_of_the_largest_moments_within_atomic_spheres_μB": {"Cr": 2.36}}, "ground_state": {"method": "r²SCAN+U", "program": "dft", "energy_above_hull_meV_per_atom": 10, "band_gap_eV": 1.06, "magnetic_order": "antiferromagnetic"}, "notes_on_the_results": {"notes": ["The remaining notes are on the crystal's structure and ground state.", "The crystal's structure is within 0.1 Å of space group C2.", "The crystal's relaxation began in space group P3 with 48 atoms in the primitive cell, and didn't keep that symmetry."]}, "run_times": {"this_property": ["HSE06 single point with band energies (96 atoms, 4 k-points, bands at 2 k-points, spin-polarised): 5.2 min on 32 vCPUs (AMD EPYC)."]}}